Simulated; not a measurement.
{"formula": "La2Pt4AgSb3", "space_group": "P-4m2", "property": "plasma frequency and Fermi velocity", "method": {"name": "r²SCAN", "program": "The DFT code and BoltzTraP2 26.3.1", "known_error": "In our tests on 28 metals, its plasma frequencies missed the measured ones by 13% in the median and were mostly too high, most of all in the magnets Fe and FeSn, at 1.7 and 2.6 times the measured."}, "notes": ["BoltzTraP2 interpolated the bands from 594 irreducible k-points. The sums over the Fermi surface are at 300 K, without spin–orbit coupling. The plasma frequency is Drude's, unscreened. All electrons are taken to have one mean free path λ, which isn't calculated. Correlations that make electrons heavier are left out."], "structure": {"cell": {"a": 4.62, "c": 10.497}, "sites": [["La", "2g", 0, 0.5, 0.2431], ["Pt", "1a", 0, 0, 0], ["Pt", "1b", 0.5, 0.5, 0], ["Pt", "2g", 0, 0.5, 0.6274], ["Ag", "1c", 0.5, 0.5, 0.5], ["Sb", "1d", 0, 0, 0.5], ["Sb", "2g", 0, 0.5, 0.8713]], "relaxed_in": "r²SCAN", "starting_structure": "a calculated one from the Alexandria database"}, "values": {"plasma_frequency_eV": 3.57, "rms_fermi_velocity_1e5_m_per_s": 5.34, "resistivity_times_mean_free_path_1e-16_ohm_m2": 22.3, "lowest_plasma_frequency_eV": 2.17, "highest_plasma_frequency_eV": 4.1, "resistivity_times_mean_free_path_along_best_axis_1e-16_ohm_m2": 17.1, "resistivity_times_mean_free_path_along_worst_axis_1e-16_ohm_m2": 55.6}, "ground_state": {"method": "r²SCAN", "program": "dft", "energy_above_hull_meV_per_atom": 33, "magnetic_order": "none"}, "notes_on_the_results": {"notes": ["The plasma frequency is 4.10 eV in the ab plane and 2.17 along c, with a root mean square of 3.57. On their own k-mesh, these sums have 0.38 states per eV and atom at the Fermi level.", "The resistivity times λ is 17.1 × 10⁻¹⁶ Ω m² in the ab plane and 55.6 along c, with a harmonic mean of 22.3."]}, "run_times": {"this_property": ["r²SCAN single point with band energies (10 atoms, 196 k-points, bands at 40 k-points): 27 s on 4 vCPUs (AMD EPYC).", "r²SCAN single point with band energies, 6 runs (10 atoms, 196 k-points): from 18 s (bands at 105 k-points) to 35 s (bands at 320 k-points) on 16 vCPUs (AMD EPYC), summing to 2.8 min.", "BoltzTraP2, band interpolation and Boltzmann transport, 4 runs (10 atoms, 6 bands): from 4 s (105 irreducible k-points) to 8 s (594 irreducible k-points) on 4 vCPUs, summing to 21 s.", "Together these used 48 vCPU-minutes."]}}